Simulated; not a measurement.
{"formula": "Co2FeSi", "space_group": "Fm-3m", "property": "relaxed structure and ground state", "method": {"name": "PBE", "program": "dft", "in_general": "The crystal is relaxed with density functional theory in a plane-wave PAW code, using PBE, a GGA functional, with spin. DFT starts from a learned potential's guess (PET-MAD or PET-OMat) where that lies near the starting structure, and from the starting structure too where the guess goes far. A few collinear magnetic orders are tried wherever a moment survives, and the relaxation keeps the starting symmetry unless such an order lowers it. All this is at 0 K, for perfectly ordered crystals, without zero-point energy, spin–orbit coupling, a Hubbard U or long-range dispersion forces."}, "values": {"volume_Å3_per_atom": 11.12, "density_g_per_cm3": 7.53, "formation_energy_eV_per_atom": -0.353, "band_gap_eV": 0.0, "magnetic_order": "ferromagnetic", "net_spin_moment_μB_per_formula_unit": 5.49, "largest_atomic_spin_moment_μB": 2.79}, "structure": {"cell": {"a": 5.625}, "sites": [["Co", "8c", 0.25, 0.25, 0.25], ["Fe", "4a", 0, 0, 0], ["Si", "4b", 0.5, 0.5, 0.5]], "relaxed_in": "PBE", "starting_structure": "a calculated one from the Materials Project", "before_relaxation": {"space_group": "Fm-3m", "cell": {"a": 5.599}, "sites": [["Co", "8c", 0.25, 0.25, 0.25], ["Fe", "4a", 0, 0, 0], ["Si", "4b", 0.5, 0.5, 0.5]]}}, "notes_on_the_results": {"notes": ["Relaxed Co₂FeSi: space group Fm-3m, 4 atoms in the primitive cell, 11.12 Å³ per atom, 7.53 g/cm³", "Neighbours: Co has 4 Si at 2.44 Å, 4 Fe at 2.44 Å and 6 Co at 2.81 Å. Fe has 8 Co at 2.44 Å and 6 Si at 2.81 Å. Si has 8 Co at 2.44 Å and 6 Fe at 2.81 Å. The shortest Fe–Fe distance is 3.98 Å and Si–Si 3.98 Å.", "Formation energy: −0.353 eV per atom, from ferromagnetic hcp Co (space group P6_3/mmc), ferromagnetic bcc Fe (space group Im-3m) and Si (space group Fd-3m).", "Magnetism: ferromagnetic, with a net moment of 5.49 μB per formula unit (μ₀M = 1.437 T). The moments within atomic spheres, whose radii are about 0.4 of each atom's shortest bond and so grow with it, are Co 1.37, Fe 2.79 μB.", "This is the lowest state found from nine collinear starts. On the structure relaxed from parallel spins, rougher runs with fewer k-points give the states these energies in meV per Co or Fe atom, by the share of pairs that are opposed: parallel, 0; 1/4 of Co–Fe at 2.43 Å and 1/3 of Co–Co at 2.81 Å (1.0 μB on Co), +84; 1/4 of Co–Fe at 2.43 Å and half of Co–Co at 2.81 Å (0.9 μB on Co), +96. With each relaxed and with the full k-points, the best other state of short period lies 87 meV per Co or Fe atom higher. An order that turns over less often, as with two layers up and two down, or unevenly, as with one spin in four, lies closer to parallel spins, at +73 meV per Co or Fe atom with the full k-points, but isn't counted as the best other state. The list leaves out further states, from +137 up.", "Band gap (PBE): none, so it is a metal. The density of states at the Fermi level, averaged over about 0.1 eV, is 0.74 per eV per atom. Its spin polarisation is 51%, in favour of the minority spin."]}, "run_times": {"this_calculation": ["PBE single point, 9 runs: from 2 s (4 atoms, 9×9×9 k-mesh, light settings) to 18 s (8 atoms, 1,323 k-points, spin-polarised) on 4 vCPUs (AMD EPYC), summing to 64 s.", "PBE single point (16 atoms, 500 k-points, spin-polarised): 14 s on 16 vCPUs (Intel Xeon).", "PBE relaxation, 2 runs (4 atoms, spin-polarised, 5 steps): 7 s (1,024 k-points) and 17 s (17×17×17 k-mesh) on 4 vCPUs (AMD EPYC).", "PBE relaxation, 3 runs (spin-polarised, 7 steps): from 7 s (8 atoms, 500 k-points) to 9 s (8 atoms, 490 k-points) on 16 vCPUs, summing to 25 s.", "PBE single point, 3 runs (spin-polarised, light settings): from 4 s (4 atoms, 9×9×9 k-mesh) to 20 s (8 atoms, 512 k-points) on 4 vCPUs (AMD EPYC), summing to 28 s.", "PBE single point with band energies (4 atoms, 17×17×17 k-mesh, bands at 177 k-points, spin-polarised): 13 s on 4 vCPUs (AMD EPYC).", "Together these used 19 vCPU-minutes."]}}